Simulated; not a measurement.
{"formula": "Sn5O(PO4)6", "space_group": "R-3", "property": "dielectric response", "method": {"name": "r²SCAN perturbation theory, at 0 K", "program": "dft", "known_error": "In our tests against measurements, in r²SCAN, electronic permittivities of main-group and closed-shell compounds were typically 4% too high (65 crystals), and static ones under 20 were 4% off (85, mostly measured at room temperature)."}, "notes": ["The indices and the reflectance, at normal incidence, hold well below the gap and above the vibrations, and the polarisability is by Clausius and Mossotti's relation. A single permittivity is a mean over directions, and the single index and the reflectance follow from the mean electronic permittivity. The principal indices are listed lowest first, and the birefringence is their spread.", "Tensors have x along a and y in the plane of a and b, and a Born tensor is that of the atom at its site's listed position, with a row for each direction of the field. An element's sites are numbered in the structure's order.", "The listed frequencies are harmonic, at Γ and transverse, with each degenerate set given once. Stability away from Γ wasn't calculated.", "The values leave out spin–orbit coupling.", "The remaining notes are on the crystal's structure and ground state.", "The gap in r²SCAN is typically 20 to 30% too narrow, by our tests."], "values": {"static_permittivity": 7.92, "electronic_permittivity": 2.58, "ionic_permittivity": 5.33, "refractive_index": 1.61, "principal_refractive_indices": [1.586, 1.618, 1.618], "birefringence": 0.032, "reflectance_below_the_gap": 0.054, "electronic_polarisability_Å3_per_formula_unit": 44.2, "static_permittivity_tensor": [[9.14, 0, 0], [0, 9.14, 0], [0, 0, 5.47]], "electronic_permittivity_tensor": [[2.62, 0, 0], [0, 2.62, 0], [0, 0, 2.52]], "born_charges_e": [{"site": "Sn1", "mean": 4.51, "tensor": [[3.83, -0.63, 0], [0.63, 3.83, 0], [0, 0, 5.87]]}, {"site": "Sn2", "mean": 4.22, "tensor": [[4.4, 0.39, 0], [-0.39, 4.4, 0], [0, 0, 3.87]]}, {"site": "Sn3", "mean": 3.55, "tensor": [[3.79, 0.31, 0], [-0.31, 3.79, 0], [0, 0, 3.09]]}, {"site": "P", "mean": 3.7, "tensor": [[3.87, -0.69, -0.66], [0.13, 3.81, -0.49], [0.54, -0.42, 3.41]]}, {"site": "O1", "mean": -1.6, "tensor": [[-1.12, -0.05, 0], [0.05, -1.12, 0], [0, 0, -2.58]]}, {"site": "O2", "mean": -1.66, "tensor": [[-1.14, 0.62, -0.09], [0.51, -2.9, 0.37], [0.11, -0.14, -0.94]]}, {"site": "O3", "mean": -1.75, "tensor": [[-1.65, 0.86, 0.58], [0.69, -2.19, -0.86], [0.53, -0.71, -1.4]]}, {"site": "O4", "mean": -1.61, "tensor": [[-1.27, 0.31, 0.3], [0.1, -1.95, -0.69], [-0.01, -0.58, -1.61]]}, {"site": "O5", "mean": -1.76, "tensor": [[-1.33, 0.5, -0.5], [0.41, -1.62, 0.86], [-0.71, 0.78, -2.32]]}], "infrared_active_frequencies_cm-1": [38, 73, 104, 115, 127, 166, 179, 192, 196, 206, 220, 250, 252, 334, 337, 362, 368, 378, 408, 477, 497, 540, 549, 610, 620, 624, 640, 947, 956, 1008, 1024, 1070, 1103, 1106, 1130, 1231], "permittivity_that_each_adds": [1.69, 0.04, 0.74, 0.05, 0.17, 0.13, 0.21, 0.48, 0.01, 0.07, 0.04, 0.03, 0.39, 0.04, 0.22, 0.04, 0.02, 0.06, 0.09, 0.11, 0.0, 0.01, 0.0, 0.01, 0.01, 0.04, 0.03, 0.22, 0.01, 0.05, 0.01, 0.06, 0.11, 0.09, 0.07, 0.01], "other_optical_frequencies_cm-1": [76, 109, 119, 127, 138, 170, 175, 192, 208, 225, 254, 273, 323, 335, 367, 372, 384, 404, 479, 495, 526, 548, 616, 617, 638, 644, 949, 1008, 1011, 1061, 1078, 1116, 1154, 1248], "highest_polar_longitudinal_frequency_cm-1": 1245}, "structure": {"cell": {"a": 8.389, "c": 26.364}, "sites": [["Sn", "3a", 0, 0, 0], ["Sn", "6c", 0, 0, 0.1739], ["Sn", "6c", 0, 0, 0.4287], ["P", "18f", 0.0269, 0.2939, 0.9103], ["O", "3b", 0, 0, 0.5], ["O", "18f", 0.0363, 0.8027, 0.4035], ["O", "18f", 0.0858, 0.8661, 0.7805], ["O", "18f", 0.087, 0.8587, 0.1285], ["O", "18f", 0.0848, 0.2278, 0.9566]], "relaxed_in": "r²SCAN", "starting_structure": "a calculated one from the Materials Project"}, "ground_state": {"method": "r²SCAN", "program": "dft", "energy_above_hull_meV_per_atom": 58, "magnetic_order": "none"}, "notes_on_the_results": {"notes": ["Of the 5.33 that the ions add to the mean permittivity, 1.69 comes from the vibration at 38 cm⁻¹ (kinetic energy 92% O), 0.74 from that at 104 cm⁻¹ (55% Sn and 39% O) and 0.48 from that at 192 cm⁻¹ (44% Sn, 44% O and 12% P). The polar vibrations' mean frequency, weighted by what each adds and taken over inverse squares, is 63 cm⁻¹.", "The lowest optical vibration's kinetic energy is 92% O, and the highest one's 63% O and 37% P.", "The structure's symmetry forbids piezoelectricity."]}, "run_times": {"this_property": ["r²SCAN DFPT Γ-point phonons, permittivity and Born charges with their ground state (36 atoms, 25 k-points, further k-points of its own for the field's response): 87 s on 16 vCPUs (AMD EPYC)."]}}